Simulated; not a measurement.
{"formula": "IrGa2Al6", "space_group": "P-62m", "property": "relaxed structure and formation energy", "method": {"name": "r²SCAN", "program": "dft", "known_error": "On alloys and other crystals with few anions or none in our tests, it missed measured formation enthalpies by 0.05 eV per atom and volumes by 1.5% on average. Its competing phases and elements may have used any of our builds. Put on one zero, their energies agreed within 0.13 meV per atom in nine of ten, but about one magnetic run in fifty ended in another state."}, "notes": ["The values with spin–orbit coupling rest on a further run, with no atom moved. All the others leave it out.", "The hull is built from a list of measured and predicted phases of these elements, in the same method. Most of those were relaxed by a learned potential and then loosely by DFT, which in a few left the potential's cell as it was.", "In our tests the cohesive energies of 22 transition metals missed by 0.4 eV per atom on average, and a compound carries its elements' errors in proportion.", "The states at the Fermi level are averaged over about 0.1 eV.", "A label such as Al1 counts that element's sites, in the structure's order.", "The formation energy is relative to fcc Ir, α-Ga and fcc Al.", "Our list of phases has no other structure of this formula, so none was compared."], "values": {"formation_energy_eV_per_atom": -0.273, "energy_above_hull_meV_per_atom": 63, "cohesive_energy_eV_per_atom": 4.09, "band_gap_eV": 0.0, "states_at_fermi_level_per_eV_per_atom": 0.26, "unenhanced_sommerfeld_coefficient_mJ_per_K2_per_mol_of_atoms": 0.6, "density_g_per_cm3": 5.54, "volume_Å3_per_atom": 16.44, "magnetic_order": "none", "formation_energy_with_spin_orbit_eV_per_atom": -0.268, "band_gap_with_spin_orbit_eV": 0.0, "states_at_fermi_level_with_spin_orbit_per_eV_per_atom": 0.26, "dimensions_of_bonding": 3, "is_polar": false, "nearest_neighbours_Å": {"Ir–Al": 2.53, "Ga–Al": 2.59}, "neighbours": {"Ir": "9 Al (6 at 2.53 and 3 at 2.57 Å) [tricapped trigonal prism]", "Ga": "9 Al (3 at 2.59 and 6 at 2.82 Å)", "Al1": "1 Ir at 2.57 Å, 4 Ga at 2.82 Å and 6 Al (4 at 2.90 and 2 at 3.11 Å)", "Al2": "2 Ir at 2.53 Å, 2 Ga at 2.59 Å and 8 Al (4 at 2.90, 2 at 3.09 and 2 at 3.11 Å)"}, "shortest_distances_of_other_pairs_Å": {"Ir–Ir": 3.6, "Ga–Ga": 3.6}, "lowest_mixture_of_other_formulas": [{"formula": "Ir2Al9", "space_group": "P2_1/c", "share_of_atoms": 0.611, "formation_energy_eV_per_atom": -0.549, "structure_is_from": "the Materials Project"}, {"formula": "Ga", "share_of_atoms": 0.222}, {"formula": "Al", "share_of_atoms": 0.167}], "energy_above_that_mixture_meV_per_atom": 63}, "structure": {"cell": {"a": 6.894, "c": 3.595}, "sites": [["Ir", "1a", 0, 0, 0], ["Ga", "2d", "1/3", "2/3", 0.5], ["Al", "3f", 0.3721, 0, 0], ["Al", "3g", 0.7409, 0, 0.5]], "relaxed_in": "r²SCAN", "before_relaxation": {"source": "a calculated one from the Alexandria database", "space_group": "Amm2", "cell": {"a": 3.182, "b": 13.639, "c": 6.895}, "sites": [["Ir", "2a", 0, 0, 0], ["Ga", "4e", 0.5, 0.1828, 0.4964], ["Al", "2a", 0, 0, 0.3763], ["Al", "2b", 0.5, 0, 0.7049], ["Al", "4d", 0, 0.1733, 0.813], ["Al", "4e", 0.5, 0.1312, 0.1374]]}}, "notes_on_the_results": {"notes": ["DFT reaches this structure both by itself and after a learned potential has taken the relaxation's first steps. No distortion of lower symmetry was looked for, except any that an order of spins or orbitals brings, so the crystal may be unstable against one.", "The crystal's relaxation began in space group Amm2 with 9 atoms in the primitive cell, and ended within 0.03 Å of the higher symmetry of space group P-62m.", "No moments survive from a start with parallel spins."]}, "run_times": {"relaxation_and_ground_state": ["The learned potential PET-MAD, first guess at the structure, which DFT may not use (9 atoms): 15 s on 4 vCPUs (AMD EPYC).", "r²SCAN single point, 4 runs (9 atoms): from 17 s (210 k-points, light settings) to 22 s (64 k-points, spin-polarised) on 4 vCPUs (Intel Xeon), summing to 77 s.", "r²SCAN relaxation, 5 runs (9 atoms): from 10 s to 18 s (both of those: 120 k-points, spin-polarised, 9 steps) on 16 vCPUs, summing to 68 s.", "r²SCAN relaxation (9 atoms, 120 k-points, 2 steps): 13 s on 4 vCPUs (Intel Xeon).", "r²SCAN single point with band energies (9 atoms, 288 k-points, bands at 264 k-points): 12 s on 16 vCPUs (Intel Xeon).", "r²SCAN single point with density of states (9 atoms, 150 k-points, 1,200-point k-mesh for the density of states): 7 s on 16 vCPUs (AMD EPYC).", "r²SCAN+SOC single point with density of states (9 atoms, 150 k-points, 1,200-point k-mesh for the density of states): 44 s on 16 vCPUs (Intel Xeon).", "Together these used 42 vCPU-minutes."]}}